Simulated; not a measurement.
{"formula": "Mg2TaMoO6", "space_group": "R3", "property": "lattice thermal conductivity", "of": {"temperature_K": 600}, "method": {"name": "the phonons' Boltzmann equation with three-phonon, four-phonon and isotope scattering but none by spins, and wave-like tunnelling between branches, on forces from r²SCAN+U", "program": "Our DFT code, phono3py 4.13 and FourPhonon 1.3, with our own scripts for the force constants", "known_error": "In our test of r²SCAN near 300 K on 44 crystals that are bonded in three dimensions, it lay typically 13% above single crystals' measured values and 50% above polycrystals', and one in ten was off by a factor of 2. None of those was a metal or a magnet, or held hydrogen."}, "notes": ["The crystal is taken as perfectly ordered, and any mixing of its elements on one kind of site, as in a solid solution, would usually lower the conductivity, and greatly if their masses differ widely.", "The conductivity is a mean over directions, for the perfect lattice as it is at 0 K, whether or not that survives to this temperature.", "The force constants were fitted to the forces in 70 randomly displaced supercells, with Born charges found by perturbation theory in our DFT code with PBEsol+U, on the crystal as relaxed in that, with a U of 4.38 eV on Mo.", "The forces are those of the antiferromagnetic state that was calculated, at 0 K. Heat that the spins carry is left out, and so is their scattering of phonons. That scattering would lower the lattice's part, above all where the spins are disordered. In our test at 300 K, MnF₂, MnO and MnTe, and NiO and Fe₂O₃ with a U, came out at 0.7 to 1.4 times their measured conductivities, but Cr₂O₃ at 3.4 times.", "The strongest bonds set the cubic forces' share, which says little of a loosely held atom.", "The carriers' medians are weighted by the heat that each mode carries, and that of the free path needn't be the product of the other two. These medians follow whichever modes still carry the heat, so more scattering can raise them.", "Branches are counted from the lowest at each wavevector.", "The phonons' mesh has 1,089 wavevectors, and a listed mode's share of the heat is that of all its equivalent wavevectors together. The modes nearest Γ also stand for the longer waves that the mesh misses, so their shares, and those of the lowest frequencies, depend on the mesh.", "Tunnelling between branches is in the conductivity, and is left out of the shares of the heat and of the medians.", "An element's sites are numbered in the order in which the structure lists them.", "The heat capacity and the diffusivity too are the vibrations' alone.", "Wavevectors q are in the reciprocal axes of the conventional cell.", "The values leave out spin–orbit coupling.", "The remaining notes are on the crystal's structure and ground state.", "In r²SCAN+U, our DFT code puts Mo₂O₃, of which our lists have no measured sample, 0.2 eV per Mo below a mixture of Mo and MoO₂, with the metal at its fitted energy. VASP, whose U acts on other orbitals, puts it 0.1 eV above. So the energy of a reaction in which trivalent Mo changes its valence is unsure by a few tenths of an eV per Mo, which can bear on the energy above the hull.", "The gap in r²SCAN+U may be too narrow, but a U on Mo or W can also open a gap in a crystal that is really a metal.", "r²SCAN+U can choose the wrong magnetic order, or give one to a crystal that really has none."], "structure": {"cell": {"a": 5.223, "c": 14.1}, "sites": [["Mg", "3a", 0, 0, 0], ["Mg", "3a", 0, 0, 0.4965], ["Ta", "3a", 0, 0, 0.2049], ["Mo", "3a", 0, 0, 0.7043], ["O", "9b", 0.0284, 0.3404, 0.2725], ["O", "9b", 0.0405, 0.6694, 0.7772]], "relaxed_in": "r²SCAN+U (U = 2.7 eV on Mo)", "starting_structure": "a calculated one from the Alexandria database"}, "values": {"conductivity_W_per_m_K": 4.3, "conductivity_by_axis_W_per_m_K": {"a": 4.2, "b": 4.2, "c": 4.3}, "isotopically_pure_conductivity_W_per_m_K": 4.3, "conductivity_in_100_nm_grains_W_per_m_K": 3.1, "conductivity_by_axis_within_one_100_nm_grain_W_per_m_K": {"a": 3.1, "b": 3.1, "c": 3.2}, "frequency_below_which_heat_is_carried_in_100_nm_grains_cm-1": {"50%": 78, "90%": 196}, "percent_of_heat_by_the_lowest_three_branches_in_100_nm_grains": 86, "lattice_thermal_diffusivity_mm2_per_s": 1.2, "isochoric_heat_capacity_MJ_per_m3_K": 3.45, "heat_carriers": {"median_free_path_nm": 30, "median_speed_km_per_s": 3.5, "median_lifetime_ps": 6.3, "percent_of_heat_capacity_that_carries_half_the_heat": 0.44}, "frequency_below_which_heat_is_carried_cm-1": {"50%": 68, "90%": 136}, "percent_of_heat_by_frequency_cm-1": {"0 to 50": 35, "50 to 100": 43, "100 to 150": 12, "150 to 200": 3, "200 to 250": 0, "250 to 300": 1, "300 to 350": 2, "over 350": 3}, "percent_of_heat_by_branch": {"1": 33, "2": 29, "3": 28, "4": 1, "5": 1, "6": 1, "7 to 30": 7}, "modes_that_carry_the_most_heat": [{"branch": 3, "at": "q = (1/11, 0, 0)", "equivalent_wavevectors": 6, "frequency_cm-1": 46, "speed_km_per_s": 6.7, "lifetime_ps": 18, "percent_of_heat": 7.3}, {"branch": 2, "at": "q = (1/11, 0, 0)", "equivalent_wavevectors": 6, "frequency_cm-1": 29, "speed_km_per_s": 4.2, "lifetime_ps": 30, "percent_of_heat": 4.9}, {"branch": 1, "at": "q = (1/11, 0, 0)", "equivalent_wavevectors": 6, "frequency_cm-1": 23, "speed_km_per_s": 3.5, "lifetime_ps": 36, "percent_of_heat": 4.0}, {"branch": 1, "at": "q = (1/11, 0, 1/3)", "equivalent_wavevectors": 6, "frequency_cm-1": 36, "speed_km_per_s": 3.4, "lifetime_ps": 34, "percent_of_heat": 3.7}, {"branch": 3, "at": "q = (0, 0, 1/3)", "equivalent_wavevectors": 2, "frequency_cm-1": 52, "speed_km_per_s": 6.3, "lifetime_ps": 21, "percent_of_heat": 3.5}, {"branch": 1, "at": "q = (0, 1/11, 1/3)", "equivalent_wavevectors": 6, "frequency_cm-1": 37, "speed_km_per_s": 3.5, "lifetime_ps": 29, "percent_of_heat": 3.3}, {"branch": 3, "at": "q = (1/11, 0, 1/3)", "equivalent_wavevectors": 6, "frequency_cm-1": 70, "speed_km_per_s": 6.3, "lifetime_ps": 6.3, "percent_of_heat": 2.3}, {"branch": 3, "at": "q = (0, 1/11, 1/3)", "equivalent_wavevectors": 6, "frequency_cm-1": 72, "speed_km_per_s": 6.5, "lifetime_ps": 6.1, "percent_of_heat": 2.3}], "heat_capacity_weighted_anharmonic_linewidth_percent_of_frequency": 3.9, "cubic_forces_at_classical_thermal_displacements_percent_of_harmonic": 21, "four_phonon_percent_of_heat_carrying_phonons_scattering": 10, "tunnelling_percent_of_conductivity": 14}, "ground_state": {"method": "r²SCAN+U", "program": "our DFT code", "energy_above_hull_meV_per_atom": 25, "magnetic_order": "antiferromagnetic"}, "notes_on_the_results": {"notes": ["The conductivity would be 10% higher without four-phonon scattering, and unchanged in the relaxation-time approximation.", "Our own correction for the longest sound waves, which phono3py's mesh samples poorly, gives 14% of the conductivity.", "The grains' walls are taken to scatter every phonon. The conductivity in grains includes 0.59 W/(m K) of tunnelling, which was calculated again with the walls' scattering added to the modes' widths. The values by axis within one grain include tunnelling.", "Tunnelling isn't calculated again for the mean values without four-phonon scattering and with one isotope of each element, but is held at 0.59 W/(m K).", "By the fitted force constants, the lowest optical mode at Γ is 174 cm⁻¹, moving the atoms mostly along c, with 39% of its kinetic energy on Mg (33% on Mg2), 33% on Ta and 22% on Mo; and the lowest mode of the waves that double the cell, at q = (0, 1/2, 1), is 103 cm⁻¹, with 69% of its kinetic energy on Ta, 12% on O and 10% on Mo. A mode can be low because its atoms are heavy, so these shares needn't show which atom is held most loosely.", "A separate calculation of its harmonic spectrum, by frozen waves, found no imaginary mode at its own wavevectors."]}, "run_times": {"this_property": ["Drawing of randomly displaced supercells: 3 s on 4 vCPUs (Intel Xeon).", "Our DFT code, r²SCAN+U single point, 74 runs (spin-polarised): from 11 s (60 atoms, 6 k-points) to 59 s (100 atoms, 2×2×2 k-mesh) on 16 vCPUs (AMD EPYC), summing to 34 min.", "Our DFT code, PBEsol+U single point (20 atoms, 49 k-points, spin-polarised): 11 s on 4 vCPUs (AMD EPYC).", "Our DFT code, PBEsol+U single point (20 atoms, 196 k-points, spin-polarised): 11 s on 16 vCPUs (AMD EPYC).", "Our DFT code, PBEsol+U relaxation (20 atoms, 49 k-points, spin-polarised, 5 steps): 13 s on 16 vCPUs (AMD EPYC).", "Our DFT code, PBEsol+U single point with band energies, 3 runs (20 atoms, 196 k-points, spin-polarised): from 11 s (bands at 15 k-points) to 20 s (bands at 52 k-points) on 16 vCPUs (AMD EPYC), summing to 51 s.", "Our DFT code, PBEsol+U DFPT permittivity and Born charges with their ground state (20 atoms, 49 k-points, further k-points of its own for the field's response, spin-polarised): 19 s on 16 vCPUs (AMD EPYC).", "phono3py and FourPhonon, phonon Boltzmann transport with three-phonon scattering and randomly sampled four-phonon processes, after a fit of force constants to given forces (10 atoms, 1,089 three-phonon q-points): 3.2 min on 16 vCPUs (Intel Xeon).", "Together these used 10 vCPU-hours."]}}